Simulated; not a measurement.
{"formula": "CaGa2O4", "space_group": "Ama2", "property": "large polarons", "method": {"name": "r²SCAN, by Fröhlich's model and Feynman's solution of it, from the band masses, the Born charges and the vibrations at Γ", "program": "dft", "known_error": "In our tests on six simple semiconductors and halides, the electrons' coupling lay within 20% of the value that follows from measurements in five (listed by Devreese, arXiv:cond-mat/0004497) and was half of it in CuCl (whose measured phonon we took from memory), and holes, edges of d or f bands and compounds of Pb, Bi or Po weren't tested."}, "notes": ["Masses are in electron masses, at the polar phonons' energy from each band edge, and α is the Fröhlich coupling. The model leaves out short-range forces, which can trap a carrier whatever its α.", "The remaining notes are on the crystal's structure and ground state.", "The gap in r²SCAN is typically 20 to 30% too narrow, by our tests."], "caution": "Some of these results are doubtful; see the notes after them.", "values": {"electron_frohlich_coupling": null, "electron_polaron_binding_meV": null, "electron_polaron_mass_m_e": null, "hole_frohlich_coupling": null, "hole_polaron_binding_meV": null, "hole_polaron_mass_m_e": null, "mean_longitudinal_polar_phonon_meV": null}, "structure": {"cell": {"a": 8.401, "b": 8.631, "c": 5.279}, "sites": [["Ca", "4b", 0.25, 0.0184, 0], ["Ga", "8c", 0.0525, 0.1807, 0.4501], ["O", "4a", 0, 0, 0.2836], ["O", "4b", 0.25, 0.2362, 0.323], ["O", "8c", 0.0662, 0.1675, 0.7941]], "relaxed_in": "r²SCAN", "starting_structure": "a calculated one from the Open Quantum Materials Database"}, "ground_state": {"method": "r²SCAN", "program": "dft", "energy_above_hull_meV_per_atom": 53, "magnetic_order": "none"}, "notes_on_the_results": {"notes": ["A vibration at Γ is imaginary, at 52i cm⁻¹, so the crystal would distort. That vibration's kinetic energy is 63% O and 31% Ga.", "ε∞ is 3.20. What follows is for the undistorted crystal, and leaves out any vibration that stays imaginary with the long wave's own field. By the others, 1/ε∞ − 1/ε₀, as a mean over directions, is 0.226. The longitudinal polar modes that screen most lie between 22 and 96 meV. One mean stands for them only roughly. Of all this, only ε∞ counts as a value.", "Electrons, at Γ: the conductivity mass is 0.38, and α uses ⟨√m⟩² = 0.38. Summed over the polar modes, α is 2.54, and with a mean phonon of 48 meV the length √(ħ/2mω) is 14.5 Å. The polaron is bound by 125 meV, and its mass is 0.63. None of these numbers for the electrons counts as a value, since the crystal would distort.", "Holes, at Γ: the conductivity mass is 1.4, and α uses ⟨√m⟩² = 1.5. Summed over the polar modes, α is 4.95, and with a mean phonon of 48 meV the length √(ħ/2mω) is 7.2 Å. The polaron is bound by 257 meV, and its mass is 8.0. With the band's anisotropy, the coupling is taken to add to the polaron's mass as α = 5.76 would in a round band. By direction and band, the masses run from about 0.84 to 4.2 or more, so one mass stands for them only roughly. The polaron's mass is unsure, since at so strong a coupling it rises steeply with any error in α, and the carrier may trap itself. None of these numbers for the holes counts as a value, since the crystal would distort.", "The remaining notes are on the crystal's structure and ground state.", "The crystal lies 53 meV per atom above another structure of this formula, a measured one (COD 2002270) in space group Pna2_1."]}, "run_times": {"this_property": ["r²SCAN DFPT Γ-point phonons, permittivity and Born charges with their ground state (14 atoms, 48 k-points, further k-points of its own for the field's response): 37 s on 16 vCPUs (Intel Xeon).", "r²SCAN single point with band energies (14 atoms, 48 k-points, bands at 56 k-points): 15 s on 4 vCPUs (AMD EPYC).", "Together these used 11 vCPU-minutes."]}}